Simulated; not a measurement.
{"material": "amorphous Ge₂₃Sb₁₈Se₅₉", "nominal_atomic_percent": {"Ge": 23.0, "Sb": 18.0, "Se": 59.0}, "how_its_cells_were_made": "A learned potential (a NEP) cooled 6 melts of about 100 atoms (starting temperature 1200 K) at 0.7 K/ps, under 0.3 GPa, and another, PET-MAD, annealed them. VASP, in r²SCAN+rVV10 without spin, then relaxed each glass's atoms and volume at 0 K. The melts were cooled under a load, which was chosen to bring six trial glasses near their measured densities. So fast a quench leaves more disorder than a real glass has, and the composition may really crystallise or unmix.", "cell": "Number 2 of 6. One cell's values scatter about the glass's.", "atoms_in_the_cell": {"Ge": 23, "Sb": 18, "Se": 59}, "structure": {"method": "A learned potential's quench, last relaxed in r²SCAN+rVV10 by our DFT code.", "cubic_cell_side_angstrom": 14.258, "positions_angstrom": {"Ge": [[2.27, 4.8, 12.03], [11.73, 2.63, 4.87], [10.3, 9.72, 6.99], [9.54, 13.06, 11.1], [8.98, 2.59, 9.89], [7.63, 9.64, 11.22], [2.1, 1.03, 11.31], [7.42, 7.46, 5.44], [4.12, 10.71, 11.24], [5.58, 13.94, 4.95], [12.94, 3.18, 10.43], [6.64, 1.93, 2.23], [3.04, 5.09, 1.28], [2.64, 6.53, 8.5], [8.83, 13.08, 3.53], [11.36, 9.7, 10.83], [8.37, 3.92, 6.65], [0.08, 3.67, 7.09], [13.03, 12.55, 9.2], [11.31, 8.64, 0.08], [3.39, 8.19, 13.89], [10.61, 13.27, 6.66], [13.81, 2.8, 13.58]], "Sb": [[4.3, 11.34, 7.36], [14.25, 9.08, 8.26], [7.98, 12.28, 0.02], [5.73, 13.79, 10.36], [7.69, 6.2, 9.16], [2.51, 8.62, 5.2], [13.0, 12.26, 1.42], [11.26, 7.93, 5.08], [0.08, 14.21, 6.15], [4.66, 4.42, 13.51], [10.13, 5.11, 12.43], [3.28, 0.32, 2.28], [13.46, 3.74, 1.86], [13.98, 8.6, 2.51], [3.59, 3.18, 8.34], [5.79, 7.75, 2.2], [9.72, 4.61, 1.83], [2.16, 12.36, 0.83]], "Se": [[12.12, 9.96, 3.74], [7.65, 12.99, 5.59], [12.81, 1.31, 12.01], [7.15, 4.13, 1.58], [8.29, 11.47, 9.82], [7.63, 9.77, 13.55], [7.97, 0.61, 11.49], [11.06, 13.12, 4.23], [0.23, 7.67, 6.04], [9.13, 6.53, 0.09], [10.4, 12.41, 13.18], [6.5, 5.27, 5.94], [9.08, 7.26, 3.77], [2.29, 4.97, 6.72], [4.54, 1.76, 10.93], [5.03, 12.48, 12.55], [4.25, 5.33, 9.78], [3.93, 8.15, 7.38], [0.77, 12.15, 3.06], [12.9, 4.62, 5.16], [2.19, 11.13, 5.92], [9.03, 7.73, 10.86], [8.05, 8.51, 7.46], [1.72, 3.58, 2.59], [8.67, 0.66, 2.0], [11.18, 14.05, 9.7], [13.48, 4.78, 12.25], [9.86, 5.18, 8.0], [0.49, 14.11, 8.72], [5.56, 9.12, 10.22], [1.58, 6.73, 0.17], [12.29, 7.88, 12.17], [1.44, 3.04, 9.91], [7.26, 2.37, 8.08], [8.66, 11.11, 2.21], [12.37, 6.87, 1.52], [4.05, 9.56, 1.45], [12.6, 11.71, 7.01], [1.97, 2.49, 13.38], [1.56, 2.04, 5.89], [12.12, 1.29, 6.84], [11.75, 8.32, 8.64], [12.57, 1.5, 2.92], [4.06, 6.08, 3.18], [2.33, 9.59, 12.28], [4.27, 13.95, 6.91], [13.6, 11.01, 10.83], [9.33, 2.77, 4.76], [5.84, 9.01, 4.55], [5.08, 1.18, 0.6], [5.7, 2.0, 4.42], [10.46, 3.08, 14.08], [4.83, 12.64, 3.14], [0.17, 13.61, 13.97], [7.75, 4.28, 11.3], [13.75, 9.99, 0.3], [0.78, 7.07, 9.83], [3.0, 11.96, 9.55], [5.35, 6.94, 13.37]]}}, "density": {"method": "The volume that VASP's r²SCAN+rVV10 gave after the learned potential's quench.", "known_error": "It was about 4% under the measured density in 32 chalcogenide glasses and films.", "g_per_cm3": 4.88}, "thermal_conductivity": {"method": "Calculated by the harmonic theory of Allen and Feldman, in r²SCAN+rVV10 without spin, by our plane-wave PAW DFT code. That relaxed the cell's atoms again at its volume, to 0.003 eV/Å, and found its force constants by perturbation theory, at 300 eV and Γ. They were interpolated to 4×4×4 wavevectors, with the long-ranged forces of the Born charges. A mode's diffusivity sums its couplings to the others by the heat flux, and we gave that sum's delta function a Gaussian's standard deviation of 0.37 meV, which is four spacings of the lower half of the modes. The modes have Bose–Einstein statistics, and the structure is frozen at every temperature. Anharmonicity, the long free paths of sound waves, any electrons' heat and a film's interfaces are left out.", "known_error": "It usually reads low, and it failed its check on changes. For about 35 chalcogenide glasses and films at room temperature, it gave a median of about 0.75 of the measured value, and 0.6 to 1.15 for eight in ten. Most bulk selenides read about 0.7, as did Ge₂Sb₂Te₅, the best-measured film, while one laboratory's films and two Te-rich glasses mostly read high. It followed the changes among bulk Ge–Ga–Se glasses, but among like tellurides it did worse than assuming none. Other temperatures are unchecked, and many such glasses soften or crystallise below 600 K.", "at_300_k_w_per_m_k": 0.158, "along_x_y_and_z_at_300_k_w_per_m_k": [0.144, 0.162, 0.167], "by_temperature_w_per_m_k": {"100 K": 0.141, "150 K": 0.15, "200 K": 0.154, "250 K": 0.156, "300 K": 0.158, "400 K": 0.159, "500 K": 0.159, "600 K": 0.16}}, "dielectric_response": {"method": "Perturbation theory in r²SCAN+rVV10 by our DFT code, on one shifted k-point, with the ions' part from the harmonic modes at Γ. One soft mode can dominate that part in a cell.", "known_error": "These weren't checked against measurements, and defect levels in a quenched cell's gap can inflate them. In 99 chalcogenide cells the electronic constant was a median 6% above that of a method in VASP, and the static one 9%. In this cell, the program warned that the k-points may be too few for this response.", "electronic_dielectric_constant": 9.32, "static_dielectric_constant": 17.7, "mean_born_charges_e": {"Ge": 2.41, "Sb": 2.64, "Se": -1.75}}, "run_times": ["r²SCAN+rVV10 relaxation, perturbation theory with a field and Allen–Feldman sums in our DFT code (100 atoms): 1,104 s on 16 vCPUs (AMD EPYC)."]}